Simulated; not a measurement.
{"material": "amorphous SiO₂/largely crystalline HfO₂ with an oxide layer of 50% Ba and 50% P", "family": "dipole layers between amorphous silica and largely crystalline hafnia", "design": {"dopant": "P", "codopant": "Ba", "share": 50}, "added_cations_1e14_per_cm2": {"Ba": 3.63, "P": 3.63}, "method": "Learned potentials made this structure. NEP89 quenched the two films, and PET-MAD relaxed them, and then, with every mass set to 25 u, melted the middle of the stack at 5000 K, held it at 3200 K for 4.5 ps, cooled it to 1400 K in 9 ps and then to 100 K, and relaxed it. r²SCAN at 500 eV (PAW, Γ point, dipole correction) then relaxed it for up to 12 steps, towards 0.12 eV/Å. Atoms tagged 0 stayed where the potentials put them, and those tagged 2 moved as one body. The undoped stacks' and crystalline oxides' values were calculated beforehand in the DFT code, with the same PAW files. A threshold shift is the vacuum step of a blank, which is the same stack with a layer of HfO₂, less this stack's. In trials with P alone, no chain of bonds joined the silica to the hafnia in 3 of 16 cells. The shift of such a cell is that of two separate faces with the oxide between them, and not of a bonded gate stack.", "check_against_measurements": "This method missed its check: for six elements, differences between mean shifts were 0.32 V off, where 0.25 was allowed and predicting no change gives 0.44. That supports a large change's direction, and not its size. The other quantities are unchecked. No measured shift was compared for Ba. No measured shift was compared for P.", "limits": "There is no silicon channel, gate metal or fixed charge, and the layer was put at the interface by hand. The potentials have no explicit long-range electrostatics. PET-MAD's energies favour large dipoles more than r²SCAN's do, so it probably exaggerates differences between layers. The slab's free faces can set its gap. The melt's height is fixed by an assumed volume for each oxide, which the added thickness mostly repeats.", "note": "This is one small glass. Its step scatters from glass to glass by 0.6 to 1.2 V, depending on the layer, so only the mean of many is a prediction. A state's shares are as the DFT code divides it among the atoms, and another division would give other shares.", "zero_of_the_shifts": "The blank only adds HfO₂ to HfO₂, which should shift nothing, yet its vacuum step lies 0.26 ± 0.05 V from that of the stack with no layer, for an unknown cause. So the zero of these shifts is unsure by about that much, and those from the blank were mostly more negative than the measured ones.", "threshold_shift_of_all_cells_V": {"mean": -0.84, "standard_error": 0.082, "cells": 128, "mean_from_the_stack_with_no_layer": -0.575}, "r2SCAN": {"vacuum_step_hafnia_less_silica_eV": -0.405, "slab_gap_eV": 4.463, "highest_filled_state_shares": {"O": 0.95, "Si": 0.0, "Hf": 0.05, "P": 0.0, "Ba": 0.0}, "lowest_empty_state_shares": {"O": 0.42, "Si": 0.01, "Hf": 0.56, "P": 0.0, "Ba": 0.01}, "threshold_shift_V": -0.886, "largest_force_left_eV_per_angstrom": 0.07, "dopants": {"Ba": {"effective_coordination_number": 5.99, "oxygen_bond_angstrom": 2.741, "share_of_its_oxygens_on_Si": 0.18, "share_of_its_oxygens_on_Hf": 0.55}, "P": {"effective_coordination_number": 3.87, "oxygen_bond_angstrom": 1.537, "share_of_its_oxygens_on_Si": 0.19, "share_of_its_oxygens_on_Hf": 0.44}}, "Si_O_Si_bridges": 45, "oxygens_on_one_Si": 5, "O_O_bonds": 0}, "structure_from_the_learned_potentials": {"cell_angstrom": [10.5, 10.5, 30.0], "elements": "O Si O Si O O O Si Si Si Si O O O O O O O Si O O O O O O O O Si Si O O O Si Si Si Si O O O O O Si O Si Si O O Si O O O Si Si Si O O Si O O O O O O O O O O Si Si O O Si O O O Hf Hf O O O O Hf Hf O O Hf O O O Hf Hf O Hf O O O O O O Hf Hf Hf O Hf Hf O O O O O O O O O Hf Hf Hf O O O O Hf Hf O O O Hf O O Hf O Hf Hf O Hf O O O O Hf O O O O P O O O O Ba O Ba O O P O O O P P Ba O O O O Ba", "tags": "0001110010001000011100110010001011000011000011100001111111001111101111101221112211222212211111211122221112111111111222212222221111212121221222221111111111111111111111", "positions_angstrom": [[5.39, 8.342, 5.782], [2.246, 3.444, 5.866], [2.34, 6.485, 7.85], [3.588, 9.073, 10.713], [9.028, 5.27, 10.551], [7.933, 4.314, 13.404], [1.194, 2.421, 5.148], [0.856, 8.887, 6.364], [7.894, 4.285, 9.978], [4.861, 2.137, 6.48], [2.404, 6.354, 6.221], [0.125, 1.775, 7.473], [9.659, 9.426, 10.47], [1.341, 10.381, 5.927], [5.27, 7.155, 8.098], [6.27, 3.005, 6.492], [5.158, 4.375, 8.341], [3.08, 3.939, 9.766], [2.137, 1.107, 10.904], [5.729, 5.934, 13.092], [3.773, 2.955, 5.573], [7.704, 4.504, 8.376], [10.048, 9.264, 13.227], [3.34, 5.032, 12.165], [3.962, 6.274, 5.852], [1.108, 8.76, 7.962], [2.473, 8.086, 10.074], [6.443, 4.4, 7.345], [5.823, 9.786, 6.396], [7.312, 9.922, 5.807], [7.467, 0.252, 10.205], [1.628, 7.661, 5.626], [4.362, 5.055, 13.389], [5.27, 2.142, 12.076], [0.986, 2.712, 8.453], [5.941, 8.342, 8.953], [6.418, 5.698, 6.353], [5.719, 9.681, 8.024], [3.322, 0.143, 10.343], [1.171, 0.135, 11.732], [4.353, 1.982, 8.032], [0.433, 1.247, 5.97], [5.031, 0.62, 5.922], [8.786, 10.09, 6.36], [10.146, 10.16, 11.861], [5.045, 8.556, 10.266], [3.581, 9.102, 12.354], [1.553, 7.498, 8.864], [9.752, 8.802, 6.096], [9.444, 0.815, 5.508], [1.853, 4.984, 5.531], [2.469, 4.022, 11.277], [0.056, 5.164, 10.103], [6.698, 4.709, 12.578], [9.245, 1.013, 12.02], [2.492, 2.463, 11.79], [7.95, 1.453, 11.154], [5.023, 2.477, 10.508], [0.121, 3.906, 9.101], [8.699, 10.322, 7.975], [7.534, 8.279, 9.276], [6.642, 4.675, 10.95], [5.273, 3.581, 12.97], [0.381, 6.623, 9.51], [1.438, 1.696, 9.594], [2.088, 3.343, 7.465], [1.029, 4.73, 11.309], [8.397, 9.666, 9.438], [4.396, 3.184, 9.152], [8.259, 2.731, 10.231], [6.828, 1.79, 12.258], [5.295, 6.881, 6.496], [5.764, 1.705, 18.992], [7.763, 0.48, 24.848], [7.435, 9.23, 23.034], [4.973, 5.782, 20.706], [9.757, 7.764, 17.462], [8.799, 7.601, 20.925], [10.204, 0.484, 24.797], [4.906, 9.236, 22.838], [3.442, 8.794, 18.978], [1.775, 3.946, 19.404], [1.072, 3.98, 23.323], [2.512, 3.978, 24.85], [4.953, 7.484, 24.796], [8.909, 5.73, 24.423], [8.878, 4.178, 20.612], [7.763, 3.98, 24.852], [2.186, 2.23, 23.035], [9.921, 2.15, 20.694], [7.396, 7.556, 19.375], [8.367, 2.22, 19.234], [8.034, 4.234, 18.758], [3.601, 0.422, 20.639], [2.513, 0.479, 24.849], [6.026, 9.515, 12.854], [9.5, 4.058, 17.348], [0.749, 0.435, 21.148], [7.435, 2.231, 23.036], [3.657, 5.729, 24.424], [3.658, 9.228, 24.423], [6.322, 3.981, 23.324], [0.905, 5.81, 19.376], [9.957, 5.901, 20.752], [10.095, 9.291, 20.661], [2.185, 9.23, 23.035], [3.47, 2.956, 19.489], [6.135, 7.431, 21.11], [8.946, 6.154, 18.898], [0.874, 3.956, 21.224], [0.671, 2.3, 19.16], [5.701, 3.938, 21.176], [8.329, 10.217, 14.771], [3.425, 5.619, 19.379], [4.732, 2.054, 20.757], [1.072, 0.48, 23.324], [8.909, 2.23, 24.425], [10.204, 3.985, 24.793], [10.158, 2.237, 22.839], [7.784, 7.631, 17.279], [7.764, 7.48, 24.849], [1.073, 7.48, 23.321], [8.908, 9.23, 24.424], [2.513, 7.478, 24.847], [10.157, 9.239, 22.837], [10.156, 5.738, 22.838], [4.648, 9.216, 20.638], [8.764, 9.29, 18.962], [8.79, 0.398, 20.93], [2.255, 7.361, 19.693], [2.185, 5.728, 23.035], [7.436, 0.366, 19.438], [6.322, 7.48, 23.323], [6.149, 0.493, 21.158], [6.322, 0.479, 23.323], [6.387, 5.67, 19.132], [7.436, 5.729, 23.037], [10.204, 7.485, 24.794], [3.625, 7.465, 21.154], [3.658, 2.229, 24.425], [4.908, 2.235, 22.841], [4.953, 3.984, 24.796], [4.954, 0.481, 24.795], [4.906, 5.738, 22.839], [0.261, 4.625, 16.575], [0.193, 0.563, 14.96], [4.403, 0.973, 12.782], [10.097, 8.719, 15.718], [0.183, 6.171, 16.66], [2.408, 0.499, 18.168], [3.832, 5.236, 14.822], [4.288, 4.618, 17.08], [0.235, 4.081, 15.192], [0.654, 8.571, 18.84], [9.806, 9.878, 14.719], [0.876, 7.587, 21.233], [7.006, 0.806, 17.162], [1.565, 4.189, 17.33], [4.64, 9.92, 13.23], [5.999, 1.914, 17.443], [6.537, 8.469, 15.198], [4.665, 1.944, 16.75], [4.292, 9.764, 14.675], [6.675, 3.332, 17.324], [6.153, 9.213, 19.226], [8.746, 2.446, 14.951]]}, "structure_after_r2SCAN": {"cell_angstrom": [10.5, 10.5, 30.0], "elements": "O Si O Si O O O Si Si Si Si O O O O O O O Si O O O O O O O O Si Si O O O Si Si Si Si O O O O O Si O Si Si O O Si O O O Si Si Si O O Si O O O O O O O O O O Si Si O O Si O O O Hf Hf O O O O Hf Hf O O Hf O O O Hf Hf O Hf O O O O O O Hf Hf Hf O Hf Hf O O O O O O O O O Hf Hf Hf O O O O Hf Hf O O O Hf O O Hf O Hf Hf O Hf O O O O Hf O O O O P O O O O Ba O Ba O O P O O O P P Ba O O O O Ba", "tags": "0001110010001000011100110010001011000011000011100001111111001111101111101221112211222212211111211122221112111111111222212222221111212121221222221111111111111111111111", "positions_angstrom": [[5.39, 8.342, 5.782], [2.246, 3.444, 5.866], [2.34, 6.485, 7.85], [3.602, 9.066, 10.719], [9.029, 5.239, 10.551], [7.958, 4.148, 13.349], [1.194, 2.421, 5.148], [0.856, 8.887, 6.364], [7.907, 4.24, 9.978], [4.861, 2.137, 6.48], [2.404, 6.354, 6.221], [0.125, 1.775, 7.473], [9.701, 9.39, 10.374], [1.341, 10.381, 5.927], [5.27, 7.155, 8.098], [6.27, 3.005, 6.492], [5.158, 4.375, 8.341], [3.089, 3.936, 9.761], [2.167, 1.111, 10.885], [5.777, 5.866, 13.074], [3.773, 2.955, 5.573], [7.704, 4.504, 8.376], [10.176, 9.052, 13.039], [3.378, 5.034, 12.134], [3.962, 6.274, 5.852], [1.108, 8.76, 7.962], [2.493, 8.087, 10.054], [6.443, 4.4, 7.345], [5.823, 9.786, 6.396], [7.312, 9.922, 5.807], [7.461, 0.191, 10.193], [1.628, 7.661, 5.626], [4.385, 5.04, 13.371], [5.25, 2.081, 12.085], [0.986, 2.712, 8.453], [5.941, 8.342, 8.953], [6.418, 5.698, 6.353], [5.719, 9.681, 8.024], [3.352, 0.136, 10.339], [1.178, 0.145, 11.68], [4.353, 1.982, 8.032], [0.433, 1.247, 5.97], [5.031, 0.62, 5.922], [8.786, 10.09, 6.36], [10.187, 10.075, 11.784], [5.071, 8.558, 10.282], [3.549, 9.065, 12.35], [1.553, 7.498, 8.864], [9.752, 8.802, 6.096], [9.444, 0.815, 5.508], [1.853, 4.984, 5.531], [2.484, 4.022, 11.276], [0.061, 5.159, 10.115], [6.723, 4.626, 12.571], [9.234, 0.899, 12.0], [2.507, 2.461, 11.777], [7.943, 1.391, 11.142], [5.014, 2.442, 10.511], [0.121, 3.906, 9.101], [8.699, 10.322, 7.975], [7.538, 8.25, 9.237], [6.646, 4.609, 10.937], [5.269, 3.524, 12.967], [0.386, 6.616, 9.512], [1.477, 1.694, 9.569], [2.088, 3.343, 7.465], [1.042, 4.724, 11.307], [8.402, 9.63, 9.411], [4.405, 3.177, 9.161], [8.274, 2.679, 10.231], [6.809, 1.701, 12.239], [5.295, 6.881, 6.496], [6.046, 1.216, 18.69], [7.956, -0.163, 24.489], [7.628, 8.587, 22.676], [5.183, 5.144, 20.356], [9.938, 7.189, 17.122], [9.002, 6.973, 20.581], [10.397, -0.158, 24.438], [5.099, 8.593, 22.48], [3.677, 8.137, 18.551], [1.993, 3.306, 19.025], [1.265, 3.337, 22.964], [2.705, 3.336, 24.491], [5.146, 6.842, 24.438], [9.102, 5.087, 24.064], [9.118, 3.556, 20.235], [7.956, 3.337, 24.493], [2.378, 1.587, 22.677], [10.181, 1.511, 20.325], [7.601, 6.93, 19.038], [8.643, 1.584, 18.855], [8.301, 3.628, 18.403], [3.81, -0.213, 20.193], [2.706, -0.164, 24.491], [5.927, 9.466, 13.107], [9.775, 3.502, 16.974], [0.963, -0.201, 20.79], [7.628, 1.588, 22.677], [3.85, 5.086, 24.066], [3.851, 8.585, 24.064], [6.515, 3.338, 22.966], [1.126, 5.169, 19.033], [10.181, 5.292, 20.4], [10.314, 8.662, 20.314], [2.378, 8.587, 22.676], [3.701, 2.355, 19.128], [6.331, 6.802, 20.736], [9.17, 5.558, 18.545], [1.103, 3.282, 20.854], [0.913, 1.658, 18.765], [5.9, 3.307, 20.828], [8.488, 9.846, 14.662], [3.649, 4.993, 19.022], [4.912, 1.426, 20.405], [1.265, -0.163, 22.965], [9.102, 1.588, 24.066], [10.397, 3.342, 24.435], [10.351, 1.594, 22.48], [7.964, 7.025, 16.931], [7.956, 6.837, 24.49], [1.266, 6.837, 22.963], [9.101, 8.587, 24.065], [2.706, 6.836, 24.489], [10.35, 8.596, 22.479], [10.349, 5.096, 22.479], [4.843, 8.594, 20.247], [8.964, 8.665, 18.624], [9.005, -0.225, 20.598], [2.471, 6.735, 19.312], [2.378, 5.086, 22.676], [7.66, -0.232, 19.13], [6.515, 6.837, 22.965], [6.337, -0.142, 20.791], [6.515, -0.164, 22.964], [6.615, 5.019, 18.781], [7.628, 5.086, 22.678], [10.397, 6.842, 24.435], [3.819, 6.853, 20.78], [3.851, 1.586, 24.066], [5.1, 1.593, 22.482], [5.146, 3.341, 24.437], [5.147, -0.161, 24.437], [5.099, 5.096, 22.481], [0.538, 4.095, 16.208], [0.356, 0.162, 14.915], [4.366, 0.93, 12.803], [10.289, 8.264, 15.455], [0.444, 5.633, 16.327], [2.583, -0.147, 17.595], [3.856, 5.215, 14.805], [4.592, 4.065, 16.798], [0.496, 3.589, 14.809], [0.859, 7.952, 18.494], [9.956, 9.505, 14.591], [1.088, 6.955, 20.87], [7.165, 0.176, 16.88], [1.829, 3.62, 16.95], [4.514, 9.881, 13.33], [6.238, 1.355, 17.144], [6.436, 8.489, 15.474], [4.914, 1.392, 16.448], [3.989, 9.741, 14.718], [6.986, 2.714, 16.923], [6.363, 8.6, 18.836], [8.901, 2.106, 14.691]]}, "run_times": ["melt and quench of 2 cells with the learned potential PET-MAD, 64 runs (166 atoms): 2,567 to 7,205 s each on 4 vCPUs (AMD EPYC, Intel Xeon).", "r²SCAN relaxation, 128 runs (166 atoms): 124 to 1,775 s each on 16 vCPUs (AMD EPYC, Intel Xeon).", "HSE06 single point, 4 runs (166 atoms): 391 to 830 s each on 16 vCPUs (AMD EPYC)."]}